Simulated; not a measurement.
{"material": "A free film of hexagonal (P-3m1) La2O3 with (0001) faces, 4 layers of cations thick, in a 2×2 cell, at its crystal's own lattice, with 3 × (O replaced by 2 F) on each face of the cell", "series": ["A free film of hexagonal (P-3m1) La2O3 with (0001) faces, 4 layers of cations thick, in a 2×2 cell, at its crystal's own lattice, with both faces ended alike. What changes is the ending.", "A free film of hexagonal (P-3m1) La2O3 with (0001) faces, 4 layers of cations thick, in a 2×2 cell, at its crystal's own lattice, with n × (O replaced by 2 F) on each face of the cell. What changes is the number n."], "method": "Plane-wave PAW DFT in VASP 6.6.1, with static nuclei and a 600 eV cutoff, on a neutral periodic film of La16O18F12 with 14 Å of vacuum and a dipole correction. It was cut from the crystal's r²SCAN+rVV10 structure (indexed on a cell of 3.927, 3.927 and 6.079 Å at 90.0°, 90.0° and 120.0°), with a face of 7.855 × 7.855 Å at 60.0°. Energies are on a 1×2 k-mesh that is shifted off Γ. Levels are on a 2×2 one with Γ, which can miss a band's edge, and so are HSE06's energies, as differences from r²SCAN+rVV10's. One-shot HSE06 is HSE06's energy and levels on r²SCAN+rVV10's orbitals, without self-consistency. There is no vibrational energy, substrate or electrode. The learned potential PET-MAD, with an electrostatic term of ours, relaxed 928 arrangements of a face on 1 cut of the crystal, with the inside held, and then 96 whole films. With its steps, r²SCAN+rVV10 relaxed 4 structures, and this is the lowest. The others ended +0.32, +0.39 and +0.43 eV from it. No larger cell was searched, and no other phase unless the film fell into it. Its cations were cut only as they can be in the face's smallest cell. Every atom was free, with no symmetry. The other functionals' values are single points on that structure and on its crystal's. By our own marks, a film keeps its phase if at most a twentieth of its middle layers' bonds break, as few are new, and as vectors they lie within 0.35 Å of the crystal's on average. A bond that moves by over 1.2 Å counts as broken.", "known_errors": ["We have no measured energy for this sort of ending.", "The crystals' ionisation energies in HSE06, one-shot or self-consistent, against 9 from photoemission on oxides and GaN: 7% off on average (our mark is 10%), and 3 are too large in size; the changes between them are 71% off (mark 50%), and 24 of 27 go the right way. This missed our marks.", "A search with twice the effort, from another seed, found a lower form, by over 0.02 J/m², in 3 of 34 films with an ending or moved ions that keep their phase. The largest gain was 0.09 J/m², or 8% of their mean surface energy.", "The records give the forms so found, but a film with no such start may have missed as much.", "In PBEsol, Quantum ESPRESSO's energies for each area differ from VASP's by 1.1% on average, in 82 of our bare films.", "On average over the 28 of our bare La2O3 films that had both, one-shot HSE06 differs from self-consistent HSE06 by 0.1% in the energy for each area, +0.13 eV (+2.4%) in the ionisation energy and +0.15 eV (+3.5%) in the gap."], "doubts": ["Some of these results are doubtful; see the notes after them."], "thickness_at_the_crystal's_density_nm": 1.22, "r²SCAN+rVV10_phase": "Of the 80 bonds that its middle has as cut, it has broken 6, and it has made 0 new. As vectors they lie 0.44 Å from the crystal's. The coordination there is 6.4. So it has left its phase, as it was cut. Of the compound's crystals that we calculated, each turned and strained to fit, the nearest to its middle is hexagonal (P-3m1), with the atoms a root-mean-square 0.51 Å off. That is no close fit.", "energies": {"about": "The film's energy over that of its crystal and the gases, for the area of its two faces, so it's their mean. The cell takes up 12 HF and gives off 6 H2O, as free molecules at 0 K.", "excess_energy_J_per_m2": {"r²SCAN+rVV10": -1.775, "r²SCAN": -1.916, "PBEsol": -1.66, "LDA": -1.758, "one-shot HSE06": -1.88}, "the_compound's_usual_phase": "hexagonal (P-3m1)", "the_film's_energy_over_that_phase's_crystal_and_the_gases_meV_per_cation": {"r²SCAN+rVV10": -740.1, "r²SCAN": -798.7, "PBEsol": -692.0, "LDA": -732.8, "one-shot HSE06": -783.7}, "coverage": "5.61 × (O replaced by 2 F) per nm²", "energy_of_the_change_from_the_bare_film_eV": {"for": "each (O replaced by 2 F)", "r²SCAN+rVV10": -3.055, "r²SCAN": -3.01, "PBEsol": -2.728, "LDA": -3.029, "one-shot HSE06": -2.893, "methods_agree_on_the_sign": "yes"}}, "r²SCAN+rVV10_stress": {"about": "The film's stress beyond its crystal's, as the mean of its two faces. It's positive where a face would shrink, and x is along the cell's first axis.", "excess_stress_N_per_m": {"xx": -0.41, "yy": -0.41, "xy": 0.0}}, "levels_eV": {"the_top's_vacuum_over_the_bottom's": {"r²SCAN+rVV10": 0.0, "r²SCAN": 0.0, "PBEsol": 0.0, "LDA": 0.0}, "about_the_edges": "Against the vacuum beside each face. The film's own edges are its last filled and first empty levels, wherever in the film they lie.", "the_film's_own_edges": {"r²SCAN+rVV10": {"top": {"ionisation_energy": 6.04, "electron_affinity": 1.42}, "bottom": {"ionisation_energy": 6.04, "electron_affinity": 1.41}, "gap": 4.63}, "one-shot HSE06": {"top": {"ionisation_energy": 6.77, "electron_affinity": 0.82}, "bottom": {"ionisation_energy": 6.77, "electron_affinity": 0.82}, "gap": 5.95}}}, "r²SCAN+rVV10_structure": {"about": "Coordinations are Hoppe's effective ones, with their weighted bond lengths. An anion's charge is Bader's, with its hydrogens'. A face's anions are those down to 1.2 Å under its outer layer of cations.", "space_group_within_0.05_A": "P-3m1", "its_cut_leaves_two_like_faces": true, "the_crystal": {"coordination": 6.0, "bond_A": 2.45, "bader_charge_e": 2.08, "anions": ["8 O on 4 cations at 2.38 Å, -1.36 e", "4 O on 6 cations at 2.71 Å, -1.43 e"]}, "layers_of_cations_from_the_top": {"coordination": [6.1, 6.4, 6.4, 6.1], "bond_A": [2.447, 2.428, 2.428, 2.447], "bader_charge_e": [2.19, 2.12, 2.12, 2.19]}, "spacings_between_them_A": [3.289, 3.16, 3.29], "their_changes_from_the_crystal's_percent": [10.3, 2.1, 10.3], "each_face's_anions_and_any_foreign_ones_inside": {"top": ["3 F on 3 cations at 2.57 Å, -0.83 e", "1 O on 3 cations at 2.31 Å, -1.31 e", "3 O on 4 cations at 2.39 Å, -1.34 e"], "bottom": ["3 F on 3 cations at 2.57 Å, -0.83 e", "1 O on 3 cations at 2.31 Å, -1.31 e", "3 O on 4 cations at 2.39 Å, -1.34 e"], "inside": ["6 F on 3 cations at 2.64 Å, -0.84 e"]}, "cell_A": [[7.855, 0.0, 0.0], [3.927, 6.803, 0.0], [0.0, 0.0, 25.9]], "fractional_positions": {"F": "0.0414 0.9787 0.7291; 0.4787 0.9785 0.7290; 0.4784 0.5421 0.7289; 0.0887 0.9553 0.6191; 0.4562 0.9547 0.6189; 0.4555 0.5870 0.6186; 0.5440 0.4125 0.3813; 0.9117 0.0442 0.3813; 0.5440 0.0451 0.3808; 0.5206 0.4581 0.2711; 0.9577 0.0212 0.2710; 0.5204 0.0211 0.2709", "O": "0.9994 0.4998 0.7212; 0.3640 0.3172 0.6619; 0.8173 0.3173 0.6619; 0.8173 0.8645 0.6619; 0.9992 0.5001 0.6088; 0.6660 0.1665 0.5463; 0.1651 0.1689 0.5340; 0.1645 0.6657 0.5339; 0.6683 0.6652 0.5339; 0.8342 0.3342 0.4662; 0.3305 0.3345 0.4661; 0.8335 0.8310 0.4660; 0.3328 0.8333 0.4537; 0.9994 0.4998 0.3913; 0.1817 0.6824 0.3382; 0.1819 0.1355 0.3382; 0.6350 0.6827 0.3381; 0.9995 0.5002 0.2789", "La": "0.6661 0.1665 0.6995; 0.1539 0.1908 0.6843; 0.1538 0.6542 0.6842; 0.6908 0.6541 0.6841; 0.8400 0.3405 0.5648; 0.3181 0.3408 0.5648; 0.8397 0.8186 0.5648; 0.3328 0.8331 0.5497; 0.6661 0.1667 0.4504; 0.1587 0.1813 0.4353; 0.6806 0.6589 0.4352; 0.1585 0.6595 0.4352; 0.8452 0.3459 0.3158; 0.3083 0.3457 0.3158; 0.8450 0.8091 0.3158; 0.3328 0.8335 0.3006"}}, "notes_on_the_results": {"doubts": ["This film has left the phase that it was cut from, so its values are those of what it became, and its energy for each area isn't that phase's surface energy. ", "It left that phase in PET-MAD's search, and r²SCAN+rVV10 has no result from a start that had it, so the phase may yet survive in DFT."]}, "run_times": ["a crystal's r²SCAN+rVV10 relaxation in VASP, with steps from PET-MAD (5 atoms): 461 s on 8 vCPUs (AMD EPYC).", "a search of the faces with the learned potential PET-MAD, 5 runs (10 to 46 atoms): 46 to 567 s each on 16 vCPUs (AMD EPYC, Intel Xeon).", "a film's r²SCAN+rVV10 relaxation in VASP, with steps from PET-MAD (10 atoms): 362 s on 8 vCPUs (AMD EPYC).", "a film's r²SCAN+rVV10 relaxation in VASP, with steps from PET-MAD, 4 runs (46 atoms): 951 to 1,622 s each on 16 vCPUs (AMD EPYC).", "relaxations with the learned potential PET-MAD (46 atoms): 48 s on 8 vCPUs (AMD EPYC).", "a film's single points in VASP, in r²SCAN+rVV10, r²SCAN, PBEsol and the LDA, with Bader's charges by critic2 (46 atoms): 1,217 s on 16 vCPUs (AMD EPYC).", "a film's one-shot HSE06 single point in VASP, after one in r²SCAN+rVV10 (46 atoms): 1,153 s on 16 vCPUs (AMD EPYC).", "a crystal's single points in VASP, in r²SCAN+rVV10, r²SCAN, PBEsol and the LDA, with Bader's charges by critic2, 3 runs (5 to 20 atoms): 153 to 705 s each on 8 vCPUs (AMD EPYC).", "a crystal's one-shot HSE06 single point in VASP, after one in r²SCAN+rVV10 (20 atoms): 252 s on 16 vCPUs (AMD EPYC).", "a crystal's one-shot HSE06 single point in VASP, after one in r²SCAN+rVV10, 2 runs (5 atoms): 136 to 155 s each on 8 vCPUs (AMD EPYC).", "a film's single points in VASP, in r²SCAN+rVV10, r²SCAN, PBEsol and the LDA, with Bader's charges by critic2 (10 atoms): 293 s on 8 vCPUs (AMD EPYC).", "a film's one-shot HSE06 single point in VASP, after one in r²SCAN+rVV10 (10 atoms): 175 s on 8 vCPUs (AMD EPYC).", "a film's HSE06 single point in VASP, after one in r²SCAN+rVV10 (10 atoms): 1,427 s on 16 vCPUs (AMD EPYC).", "a crystal's HSE06 single point in VASP, after one in r²SCAN+rVV10 (5 atoms): 2,116 s on 16 vCPUs (AMD EPYC).", "a molecule's r²SCAN+rVV10 relaxation in VASP, and its single points in the other functionals, 2 runs (2 to 3 atoms): 457 to 496 s each on 16 vCPUs (AMD EPYC)."]}